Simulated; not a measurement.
{"formula": "Ca6Bi2NS", "space_group": "Fm-3m", "property": "relaxed structure and formation energy", "method": {"name": "r²SCAN+rVV10", "program": "our DFT code"}, "notes": ["A learned potential took the relaxation's first steps, and DFT finished it. No distortion of lower symmetry was looked for, except any that an order of spins or orbitals brings, so the crystal may be unstable against one.", "The values with spin–orbit coupling rest on a further run, with no atom moved. All the others leave it out. In our tests on six compounds, our DFT code and VASP differed by 0.01 eV per atom on average in the coupling's effect on the formation energy.", "The hull is built from a list of measured and predicted phases of these elements, in the same method. Most of those were relaxed by a learned potential and then loosely by DFT, which in a few left the potential's cell as it was.", "Without spin–orbit coupling, which lowers free atoms of Tl, Pb, Bi and Po, the cohesive energy is too high.", "The states at the Fermi level are averaged over about 0.1 eV.", "Our list of phases has no other structure of this formula, so none was compared."], "values": {"formation_energy_eV_per_atom": -1.318, "energy_above_hull_meV_per_atom": 88, "cohesive_energy_eV_per_atom": 3.94, "band_gap_eV": 0.0, "states_at_fermi_level_per_eV_per_atom": 0.34, "unenhanced_sommerfeld_coefficient_mJ_per_K2_per_mol_of_atoms": 0.8, "density_g_per_cm3": 4.47, "volume_Å3_per_atom": 26.19, "magnetic_order": "none", "formation_energy_with_spin_orbit_eV_per_atom": -1.298, "band_gap_with_spin_orbit_eV": 0.0, "states_at_fermi_level_with_spin_orbit_per_eV_per_atom": 0.35, "dimensions_of_bonding": 3, "is_polar": false, "nearest_neighbours_Å": {"Ca–N": 2.38, "Ca–S": 2.7, "Ca–Bi": 3.59}, "neighbours": {"Ca": "1 N at 2.38 Å, 1 S at 2.70 Å (N–Ca–S 180°), 4 Ca at 3.37 Å and 4 Bi at 3.59 Å", "Bi": "12 Ca at 3.59 Å [cuboctahedron]", "N": "6 Ca at 2.38 Å [NCa₆ octahedron]", "S": "6 Ca at 2.70 Å [SCa₆ octahedron]"}, "lowest_mixture_of_other_formulas": [{"formula": "Ca3BiN", "space_group": "Pm-3m", "share_of_atoms": 0.5, "formation_energy_eV_per_atom": -1.254, "structure_is_from": "the Materials Project"}, {"formula": "Ca2Bi", "space_group": "I4/mmm", "share_of_atoms": 0.3, "formation_energy_eV_per_atom": -0.938, "structure_is_from": "the Materials Project"}, {"formula": "CaS", "space_group": "Fm-3m", "share_of_atoms": 0.2, "formation_energy_eV_per_atom": -2.485, "structure_is_from": "the Materials Project"}], "energy_above_that_mixture_meV_per_atom": 88}, "structure": {"cell": {"a": 10.156}, "sites": [["Ca", "24e", 0.2344, 0, 0], ["Bi", "8c", 0.25, 0.25, 0.25], ["N", "4a", 0, 0, 0], ["S", "4b", 0.5, 0.5, 0.5]], "relaxed_in": "r²SCAN+rVV10", "before_relaxation": {"source": "a calculated one from the Alexandria database", "space_group": "Fm-3m", "cell": {"a": 10.273}, "sites": [["Ca", "24e", 0.2344, 0, 0], ["Bi", "8c", 0.25, 0.25, 0.25], ["N", "4a", 0, 0, 0], ["S", "4b", 0.5, 0.5, 0.5]]}}, "notes_on_the_results": {"notes": ["The formation energy is relative to fcc Ca, rhombohedral Bi, N₂ molecules and orthorhombic S₈.", "No moments survive from a start with parallel spins."], "on_the_method": {"known_error": "On compounds with a large volume per atom in our tests, it missed measured formation enthalpies by 0.06 eV per atom and volumes by 1.7% on average. Its competing phases and elements may have used any of our builds. Put on one zero, their energies agreed within 0.13 meV per atom in nine of ten, but about one magnetic run in fifty ended in another state."}}, "run_times": {"relaxation_and_ground_state": ["The learned potential PET-MAD, first guess at the structure, which DFT may not use (10 atoms): 12 s on 4 vCPUs (AMD EPYC).", "Our DFT code, r²SCAN+rVV10 single point, 4 runs (10 atoms): from 9 s (5×5×5 k-mesh, light settings) to 18 s (4×4×4 k-mesh, spin-polarised) on 4 vCPUs (AMD EPYC), summing to 52 s.", "Our DFT code, r²SCAN+rVV10 relaxation (10 atoms, 5×5×5 k-mesh, 5 steps): 15 s on 4 vCPUs (AMD EPYC).", "Our DFT code, r²SCAN+rVV10 single point with band energies (10 atoms, 6×6×6 k-mesh, bands at 47 k-points): 8 s on 16 vCPUs (AMD EPYC).", "Our DFT code, r²SCAN+rVV10 single point with density of states (10 atoms, 4×4×4 k-mesh, 8×8×8 k-mesh for the density of states): 14 s on 4 vCPUs (AMD EPYC).", "Our DFT code, r²SCAN+rVV10+SOC single point with density of states (10 atoms, 4×4×4 k-mesh, 8×8×8 k-mesh for the density of states): 14 s on 16 vCPUs (AMD EPYC).", "Together these used 12 vCPU-minutes."]}}